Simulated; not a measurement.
{"formula": "Cs2K3TlI6", "space_group": "C2/m", "property": "electric field gradients and quadrupole couplings", "method": {"name": "r²SCAN+rVV10", "program": "dft", "known_error": "In our tests on 74 crystals, 83 quadrupole couplings of various elements lay typically 10% from the measured ones, and within 25% four times in five, though small ones can be far off."}, "notes": ["The gradients are for atoms at rest. Vzz is the tensor's principal value of largest size. A coupling is the size of eQVzz/h, for the isotope's tabulated quadrupole moment Q (Stone, IAEA, INDC(NDS)-0833, 2021). A site's number counts its element's sites in the structure's order.", "Spin–orbit coupling is left out, which can move the gradients at and beside Tl and I. In our tests it moved some heavy elements' by next to nothing, and Bi's in Bi₂Se₃ by over half.", "We haven't compared a gradient at Tl with measurement, so the known error doesn't cover it.", "The remaining notes are on the crystal's structure and ground state.", "Without spin–orbit coupling, the gap in r²SCAN+rVV10 of a halide of Tl or Pb is typically about 10% too narrow.", "With spin–orbit coupling a gap in r²SCAN+rVV10 is usually too narrow, so it needn't be nearer the real one than the gap without."], "caution": "Some of these results are doubtful; see the notes after them.", "values": {"sites": {"Cs": {"Vzz_1e21_V_per_m2": -2.12, "asymmetry": 0.63, "isotope": "133Cs", "quadrupole_coupling_size_MHz": 0.176, "highest_NQR_line_MHz": 0.036}, "K1": {"Vzz_1e21_V_per_m2": -0.76, "asymmetry": 0.09, "isotope": "39K", "quadrupole_coupling_size_MHz": 1.11, "highest_NQR_line_MHz": 0.558}, "K2": {"Vzz_1e21_V_per_m2": -0.36, "asymmetry": 0.78, "isotope": "39K", "quadrupole_coupling_size_MHz": 0.531, "highest_NQR_line_MHz": 0.291}, "Tl": {"Vzz_1e21_V_per_m2": -1.8, "asymmetry": 0.91}, "I1": {"Vzz_1e21_V_per_m2": -1.08, "asymmetry": 0.82, "Vzz_axis": "at 69° to its shortest bond (to K)", "isotope": "127I", "quadrupole_coupling_size_MHz": 17.9, "highest_NQR_line_MHz": 4.88}, "I2": {"Vzz_1e21_V_per_m2": 6.62, "asymmetry": 0.02, "Vzz_axis": "along its bonds to K and Tl", "isotope": "127I", "quadrupole_coupling_size_MHz": 110, "highest_NQR_line_MHz": 33.0}, "I3": {"Vzz_1e21_V_per_m2": -6.93, "asymmetry": 0.2, "Vzz_axis": "along its bonds to Cs and K", "isotope": "127I", "quadrupole_coupling_size_MHz": 115, "highest_NQR_line_MHz": 34.3}}}, "structure": {"cell": {"a": 22.336, "b": 5.072, "c": 10.295, "beta": 104.21}, "sites": [["Cs", "4i", 0.335, 0, 0.1686], ["K", "2a", 0, 0, 0], ["K", "4i", 0.3317, 0, 0.6631], ["Tl", "2c", 0, 0, 0.5], ["I", "4i", 0.1607, 0, 0.1003], ["I", "4i", 0.1655, 0, 0.5648], ["I", "4i", 0.493, 0, 0.7438]], "relaxed_in": "r²SCAN+rVV10", "starting_structure": "a calculated one from the Alexandria database"}, "ground_state": {"method": "r²SCAN+rVV10", "program": "dft", "energy_above_hull_meV_per_atom": 30, "magnetic_order": "none"}, "notes_on_the_results": {"notes": ["By Löwdin's projections, I1's p orbital along the axis of Vzz holds 1.85 electrons, and the two across it 1.85 each on average; I2's p orbital along the axis of Vzz holds 1.82 electrons, and the two across it 1.86 each on average; I3's p orbital along the axis of Vzz holds 1.86 electrons, and the two across it 1.83 each on average. These counts move charge from anions to cations, so they compare only between sites with like neighbours, and to about 0.03 electron. In our tests an imbalance of under 0.2 electron followed the gradient poorly.", "Where the asymmetry is near 1, Vzz's sign and axis say little."]}, "run_times": {"this_property": ["r²SCAN+rVV10 single point with electric field gradients (12 atoms, 80 k-points): 16 s on 16 vCPUs (Intel Xeon).", "r²SCAN+rVV10 single point (12 atoms, 80 k-points): 17 s on 16 vCPUs (Intel Xeon).", "Together these used 8.8 vCPU-minutes."]}}